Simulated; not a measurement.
{"formula": "BaCu2S2", "space_group": "Pnma", "property": "Seebeck coefficient against doping and temperature", "of": {"carriers": "holes"}, "method": {"name": "Boltzmann equation at a constant relaxation time, on r²SCAN's bands with spin–orbit coupling", "program": "The DFT code and BoltzTraP2 26.3.1", "known_error": "In our only tests with gaps over 1 eV in r²SCAN, on three oxides and TiCoSb, whose gaps reach 2.2 eV, it fell short of all 14 measured coefficients, typically by a third. Our checks add no k-points between the lines that a note describes, so a value can occasionally be off by several times what they show, above all where many bands cross near an edge, as in a supercell."}, "notes": ["Each mass is that of one parabolic band with as many holes and the same conductivity or Seebeck coefficient.", "The values without an axis are for grains of all orientations side by side.", "While one sign of carrier conducts, the coefficient depends on how the relaxation time changes with energy, and not on its length. The second set of values has scattering in proportion to the density of states, which in doped crystals missed measurements by more, nearly always falling short, and sometimes had the wrong sign.", "Doping only moves the Fermi level in the static crystal's bands, which is crude at 10²¹ per cm³. Phonon drag and polarons are left out, and whether the crystal can be so doped or so heated isn't calculated.", "The remaining notes are on the crystal's structure and ground state.", "A real form can lie above another if it is made at high pressure or temperature. DFT can also misrank two forms, as r²SCAN puts rutile above anatase, and hcp Co above bcc.", "r²SCAN puts Cu's and Ag's filled d levels too high, so such a compound's gap is typically 0.6 to 1.1 eV too narrow, and can close."], "caution": "Some of these results are doubtful; see the notes after them.", "values": {"net_doping_per_cm3": [1e+18, 1e+19, 1e+20, 1e+21], "seebeck_coefficient_microvolt_per_K": {"300 K": [488, 293, 122, 49], "600 K": [592, 396, 210, 95], "900 K": [664, 473, 283, 137]}, "seebeck_coefficient_with_scattering_by_density_of_states_microvolt_per_K": {"300 K": [433, 239, 74, -28], "600 K": [522, 324, 137, -4], "900 K": [577, 384, 191, 31]}, "seebeck_coefficient_by_axis_microvolt_per_K": {"a": {"300 K": [491, 296, 125, 53], "600 K": [596, 399, 214, 83], "900 K": [657, 468, 276, 116]}, "b": {"300 K": [483, 288, 117, 39], "600 K": [583, 386, 200, 91], "900 K": [655, 465, 276, 139]}, "c": {"300 K": [503, 308, 139, 64], "600 K": [620, 423, 237, 108], "900 K": [694, 498, 306, 145]}}, "conductivity_over_relaxation_time_1e18_per_ohm_m_s": {"300 K": [0.034, 0.34, 3.1, 17], "600 K": [0.027, 0.27, 2.5, 16], "900 K": [0.021, 0.21, 2.0, 14]}, "conductivity_over_relaxation_time_by_axis_1e18_per_ohm_m_s": {"a": {"300 K": [0.014, 0.14, 1.3, 8.4], "600 K": [0.011, 0.11, 1.1, 7.0], "900 K": [0.0087, 0.086, 0.82, 5.8]}, "b": {"300 K": [0.071, 0.7, 6.1, 29], "600 K": [0.054, 0.53, 4.8, 27], "900 K": [0.039, 0.39, 3.6, 25]}, "c": {"300 K": [0.018, 0.18, 1.8, 15], "600 K": [0.017, 0.17, 1.7, 14], "900 K": [0.015, 0.15, 1.4, 12]}}, "undoped_seebeck_coefficient_microvolt_per_K": {"600 K": -215, "900 K": -250}, "undoped_seebeck_coefficient_with_scattering_by_density_of_states_microvolt_per_K": {"600 K": 128, "900 K": -140}, "undoped_seebeck_coefficient_by_axis_microvolt_per_K": {"a": {"600 K": -328, "900 K": -341}, "b": {"600 K": -328, "900 K": -347}, "c": {"600 K": 606, "900 K": 458}}, "undoped_conductivity_over_relaxation_time_1e18_per_ohm_m_s": {"600 K": 2e-05, "900 K": 0.0025}, "undoped_conductivity_over_relaxation_time_by_axis_1e18_per_ohm_m_s": {"a": {"600 K": 9e-06, "900 K": 0.0012}, "b": {"600 K": 4.3e-05, "900 K": 0.0055}, "c": {"600 K": 7.1e-06, "900 K": 0.0009}}, "undoped_carriers_of_each_sign_per_cm3": {"600 K": 310000000000000.0, "900 K": 4.5e+16}, "fermi_level_below_the_valence_band_top_eV": {"300 K": [-0.08, -0.02, 0.07, 0.25], "600 K": [-0.23, -0.11, 0.03, 0.22], "900 K": [-0.41, -0.23, -0.05, 0.19]}, "conductivity_mass_in_electron_masses": {"300 K": [0.82, 0.83, 0.92, 1.6], "600 K": [1.0, 1.0, 1.1, 1.8], "900 K": [1.4, 1.4, 1.4, 2.0]}, "seebeck_mass_in_electron_masses": {"300 K": [0.96, 0.96, 0.99, 1.6], "600 K": [1.1, 1.1, 1.1, 1.7], "900 K": [1.3, 1.3, 1.4, 1.8]}, "highest_power_factor_over_relaxation_time_1e10_W_per_m_K2_s": {"300 K": 4.6, "600 K": 14, "900 K": 27}, "doping_at_that_power_factor_per_cm3": {"300 K": 8e+19, "600 K": 1e+21, "900 K": 1e+21}, "seebeck_coefficient_at_that_power_factor_microvolt_per_K": {"300 K": 139, "600 K": 95, "900 K": 137}, "with_a_coefficient_of_at_least_100_microvolt_per_K": {"highest_power_factor_over_relaxation_time_1e10_W_per_m_K2_s": {"600 K": 14}, "doping_at_that_power_factor_per_cm3": {"600 K": 8e+20}, "seebeck_coefficient_at_that_power_factor_microvolt_per_K": {"600 K": 100}}, "gap_of_these_bands_eV": 1.33}, "structure": {"cell": {"a": 9.238, "b": 4.026, "c": 10.356}, "sites": [["Ba", "4c", 0.2394, 0.25, 0.1759], ["Cu", "4c", 0.0567, 0.25, 0.8858], ["Cu", "4c", 0.0828, 0.25, 0.4561], ["S", "4c", 0.3433, 0.25, 0.4586], ["S", "4c", 0.4814, 0.25, 0.8332]], "relaxed_in": "r²SCAN", "starting_structure": "a measured one from the Crystallography Open Database"}, "ground_state": {"method": "r²SCAN", "program": "dft", "energy_above_hull_meV_per_atom": 9, "magnetic_order": "none"}, "notes_on_the_results": {"notes": ["The bands have a gap of 1.33 eV, against a gap of 1.33 eV without spin–orbit coupling.", "Within 0.3 eV of their top, the valence bands have maxima at Γ (one valley), at Γ (one valley, 0.22 eV lower) and at Γ (one valley, 0.26 eV lower).", "The sums count the calculated bands' states within 1.2 eV of the band edges, with BoltzTraP2's limit on the Fermi function's argument (fd._FD_XMAX) set to 60. For the second set, our script finds the mean squared velocity at each energy in bins of 0.005 meV, on up to eight randomly shifted k-meshes.", "BoltzTraP2 interpolated the bands from 290 k-points that symmetry leaves distinct, and misses further points near the edges by about 1 meV. The crystal's lattice planes lie up to 10.4 Å apart, so each k-point near a band edge was put on a line of 12 across the zone, at right angles to those planes. As a check, the sums were repeated with lines of half as many, and with a Fourier series that is smoother from one line to the next, each time with other random shifts. That changes the given tables of Seebeck coefficients and conductivities by 5% or less, with a coefficient's size taken as at least 86 μV/K and at most 500.", "The undoped values hang on the gap, and the coefficient above all on the assumption that electrons and holes have the same relaxation time. At 600 K the two sets disagree even in its sign, so the bands alone don't settle it. At 600 and 900 K they hold only for a perfect crystal, since a real one's defects can outnumber so few carriers. At 300 K so few carriers cross the gap that they aren't given.", "The highest power factor is sought among the dopings of 10¹⁷ to 10²¹ per cm³ that give the coefficient the carriers' own sign, and leave the Fermi level within 0.5 eV of the gap. At 600 and 900 K it is still rising at one of those limits. At 600 K its coefficient is under 100 μV/K in size, so the carriers' own conduction of heat would leave a poor thermoelectric.", "The remaining notes are on the crystal's structure and ground state.", "The crystal lies 9 meV per atom above another structure of this formula, one from our own calculations in space group P2_1/c."]}, "run_times": {"this_property": ["r²SCAN+SOC single point with band energies, 3 runs (20 atoms, 24 k-points): from 31 s (bands at 28 k-points) to 1.7 min (bands at 119 k-points) on 16 vCPUs (AMD EPYC), summing to 3.0 min.", "r²SCAN+SOC single point with band energies (20 atoms, 24 k-points, bands at 111 k-points): 3.3 min on 16 vCPUs (Intel Xeon).", "BoltzTraP2, band interpolation and Boltzmann transport, 3 runs (20 atoms, 18 bands): from 19 s to 22 s (both of those: 290 irreducible k-points) on 4 vCPUs (Intel Xeon), summing to 62 s.", "BoltzTraP2, band interpolation and search for valleys (20 atoms, 18 bands, 185 irreducible k-points): 2 s on 4 vCPUs (AMD EPYC).", "Together these used 1.8 vCPU-hours."]}}